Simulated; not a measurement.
{"formula": "BaCuPuO5", "space_group": "C2/c", "property": "orbital make-up of the electronic states", "method": {"name": "r²SCAN+U (U = 1 eV on Pu), with Löwdin's projections of the states", "program": "dft", "known_error": "We haven't tested it with a U on an f shell, and without a U another choice of orbitals often changes a share by 10 to 60% of itself, and typically moves a centre by 0.1 eV, or by 0.3 for an early metal's d and 0.7 for a metal's p."}, "notes": ["The DFT code projects the states on free atoms' orbitals, made orthogonal by Löwdin's method, and our own script averages over energy, so counts and shares are approximate.", "A shell's centre is the mean energy of the middle 80% of its filled states, over all its element's atoms, and its marks are the means around their 10% and 90% points. Its count includes its share of the bonds, so a formally empty shell has one too.", "What a shell has below the lowest energy that is counted, as in the 2s bands of N, O and F, is left out, so its count can be short.", "Energies are from the valence-band top, and states are counted down to −12 eV, or −17 for Ba 5p. A shell may have gaps between its marks, so its centre is a mean and needn't be a level. Weight in a distant band can pull a mark far out, and the centre too.", "The U lowers the filled states of the shell that it acts on and raises the empty ones, so these figures depend on its size.", "In reality the 5f states of Pu are much changed by spin–orbit coupling and by correlation, which are left out, so their figures are only a rough guide.", "The shares of the highest filled and the lowest empty state are means over any states that are degenerate with them. Those within 0.3 eV can differ, since a flatter band nearby can outweigh that state.", "The rest of the states lies in shells that aren't named, such as most elements' outer s, or in no orbital, as between the atoms. Most metals' empty p shells aren't projected on, so their neighbours' counts and shares take in part of that weight.", "The empty d shell of Ba is projected on for the shares, and not for the counts.", "The d shells of Ba and Pu are wide enough to take in part of the neighbours' states, so their weight in the filled states can be too high.", "These states are calculated without spin–orbit coupling, which would split Ba 5p.", "The remaining notes are on the crystal's structure and ground state.", "With spin–orbit coupling a gap in r²SCAN+U is usually too narrow, so it needn't be nearer the real one than the gap without.", "r²SCAN+U can choose the wrong magnetic order, or give one to a crystal that really has none."], "caution": "The crystal's structure or ground state is in some doubt; see the notes after the results.", "values": {"filled_shells": {"Ba 5p": {"electrons_per_atom": 5.9, "centre_eV": -10.93, "lower_mark_eV": -11.1, "upper_mark_eV": -9.5}, "Cu 3d": {"electrons_per_atom": 9.2, "centre_eV": -2.14, "lower_mark_eV": -4.3, "upper_mark_eV": -0.6}, "Pu 6d": {"electrons_per_atom": 1.6, "centre_eV": -3.85, "lower_mark_eV": -5.8, "upper_mark_eV": -2.0}, "Pu 5f": {"electrons_per_atom": 4.7, "centre_eV": -2.13, "lower_mark_eV": -3.8, "upper_mark_eV": -0.6}, "O 2p": {"electrons_per_atom": 4.8, "centre_eV": -2.84, "lower_mark_eV": -4.6, "upper_mark_eV": -0.9}}, "shares_within_0.3_eV_of_the_valence_band_top_percent": {"O 2p": 41, "Pu 5f": 31, "Cu 3d": 23, "Ba 5d": 1, "Pu 6d": 1, "the rest": 4}, "shares_within_0.3_eV_of_the_conduction_band_bottom_percent": {"Cu 3d": 41, "O 2p": 29, "Pu 5f": 24, "Pu 6d": 1, "Ba 5d": 1, "the rest": 4}, "shares_of_the_highest_filled_state_percent": {"O 2p": 46, "Pu 5f": 38, "Cu 3d": 13, "the rest": 4}, "shares_of_the_lowest_empty_state_percent": {"Cu 3d": 63, "O 2p": 29, "Pu 6d": 3, "Ba 5d": 1, "the rest": 4}}, "structure": {"cell": {"a": 6.614, "b": 9.958, "c": 7.904, "beta": 108.63}, "sites": [["Ba", "4e", 0, 0.3305, 0.25], ["Cu", "4e", 0, 0.6822, 0.25], ["Pu", "4a", 0, 0, 0], ["O", "4e", 0, 0.0704, 0.25], ["O", "8f", 0.0724, 0.196, 0.5924], ["O", "8f", 0.19, 0.4484, 0.923]], "relaxed_in": "r²SCAN+U (U = 1 eV on Pu)", "starting_structure": "a calculated one from the Alexandria database"}, "ground_state": {"method": "r²SCAN+U", "program": "dft", "energy_above_hull_meV_per_atom": 163, "magnetic_order": "antiferromagnetic"}, "notes_on_the_results": {"notes": ["The highest energy at which Ba 5p holds most of the states is −10.74 eV, and the next band begins 5.30 eV above that.", "The remaining notes are on the crystal's structure and ground state.", "The ground state's moments on plutonium are the spins alone, without the orbital moments that spin–orbit coupling brings. The real moments on plutonium, and their order, may be quite different, or they may vanish.", "The electrons with a U may settle in several states, and this is the lowest that a search found in this cell.", "The ground state's band edges weren't searched for again with spin–orbit coupling, so its gap with that may be too wide.", "The crystal has moments on Cu, which has no U, and in our tests on such compounds the gap in r²SCAN+U was typically a third of HSE06's."]}, "run_times": {"this_property": ["r²SCAN+U single point with density of states, 2 runs (32 atoms, 60 k-points, 432-point k-mesh for the density of states, spin-polarised): 6.1 to 8.2 min each on 16 vCPUs (Intel Xeon).", "Of these, the runs added for the analysis of the shells (methods run: r²SCAN+U) used 2.2 vCPU-hours.", "Of these, the runs added for the analysis of the band edges (methods run: r²SCAN+U) used 98 vCPU-minutes.", "A calculation may also rest on runs that weren't added for it."]}}